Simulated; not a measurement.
{"formula": "PuPb2", "space_group": "I4_1/amd", "property": "magnetic ground state among collinear orders", "method": {"name": "r²SCAN", "program": "dft", "known_error": "On compounds of Ce, Yb and the actinides in our tests, it told rightly whether a magnet has a net moment or is an antiferromagnet in 29 of 41, and gave moments to 30 of 43 that have no magnetic order."}, "notes": ["The moments are spins alone, and a site's is that within a sphere whose radius is about 0.4 of its atom's shortest bond.", "The values with spin–orbit coupling rest on a further run, with no atom moved and the spins started along c. All the others leave it out.", "A partly filled 5f shell has several states in r²SCAN, and a calculation can end in one that is up to 0.1 eV per atom above the lowest, with another gap and another ranking of the magnetic orders. In our tests, r²SCAN's volumes for metals with moments on plutonium ran from 6% too small to 10% too large.", "The moments on plutonium are the spins alone, without the orbital moment, which opposes the spin and is usually as large or larger. The real moments on plutonium, and their order, may be quite different, and in many such metals they vanish. With five 5f electrons plutonium's real moment is about 1 μB at most, and with six it is zero, so a larger spin here doesn't mean a larger real moment.", "The fillings of the 5f orbitals in these states weren't compared, so some of the difference between them may not be a coupling of the spins.", "DFT can miss strong correlation in the 5f bands of plutonium, so the real states at the Fermi level may be quite different.", "r²SCAN can give a metal moments that are too large, or that the real one lacks, and can choose the wrong order."], "caution": "Some of these results are doubtful; see the notes after them.", "values": {"magnetic_order": "antiferromagnetic", "kind_of_order_is_decided_in_this_method": true, "net_moment_μB_per_formula_unit": 0.0, "site_moments_μB": {"Pu": [5.32, -5.32]}, "with_spin_orbit": {"sizes_of_spin_moments_μB": {"Pu": 5.06}}, "without_it_on_the_same_k_points": {"sizes_of_spin_moments_μB": {"Pu": 5.32}}, "list_of_orders": [{"order": "the ground state's order (spins opposed in 1/4 of the Pu–Pu pairs at 3.81 Å and none at 4.67 Å)", "energy_meV_per_magnetic_atom": -26}, {"order": "spins opposed in 1/4 of the Pu–Pu pairs at 3.81 Å and all at 4.67 Å", "energy_meV_per_magnetic_atom": -8.4}, {"order": "spins opposed in 3/4 of the Pu–Pu pairs at 3.81 Å and none at 4.67 Å", "energy_meV_per_magnetic_atom": -6.8}, {"order": "spins opposed in half of the Pu–Pu pairs at 3.81 Å and all at 4.67 Å", "energy_meV_per_magnetic_atom": -3.3}, {"order": "parallel spins", "energy_meV_per_magnetic_atom": 0}, {"order": "spins opposed in all of the Pu–Pu pairs at 3.81 Å and none at 4.67 Å", "energy_meV_per_magnetic_atom": 34}]}, "structure": {"origin_choice": 2, "cell": {"a": 4.754, "c": 30.72}, "sites": [["Pu", "8e", 0, 0.25, 0.2987], ["Pb", "8e", 0, 0.25, 0.1235], ["Pb", "8e", 0, 0.25, 0.7879]], "relaxed_in": "r²SCAN", "starting_structure": "a calculated one from the Materials Project"}, "ground_state": {"method": "r²SCAN", "program": "dft", "energy_above_hull_meV_per_atom": 19}, "notes_on_the_results": {"notes": ["By their coarse meshes of k-points, the list's energies can be several meV off.", "Spins are opposed in 1/4 of the Pu–Pu pairs at 3.82 Å and in none at 4.69 Å.", "This is the lowest state found from ten collinear starts. The list's distances and energies, per Pu, are from rougher runs with fewer k-points, on the structure relaxed from parallel spins. With the two compared states relaxed and with the full k-points, this state lies 29 meV per Pu below parallel spins. The list leaves out further states, from −1.5 up.", "In its magnetic order, a distortion strains the crystal by up to 0.8% and shifts atoms by up to 0.03 Å, which is averaged out in the structure that is given."]}}